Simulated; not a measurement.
{"formula": "Pd5Te6", "space_group": "C2/m", "property": "Bader charges", "method": {"name": "r²SCAN, with Bader's analysis of the density", "program": "our DFT code", "known_error": "In our tests on over 100 crystals, our DFT code's and VASP's mean charges of an element differed by 0.01 e in the median, and by about 0.3 e at most, in perchlorates, where our DFT code's match a calculation with all the electrons."}, "notes": ["Sites are numbered by element in the order of the structure's list, and are given only where an element's atoms differ by 0.05 e or more.", "A Bader charge is not an oxidation state: in a salt it's usually smaller, and in an alloy it also counts how the atoms share the space.", "Our own script averages the atoms' charges, and gives any maximum of the density on a bond between two like atoms of a non-metal or metalloid to those atoms.", "Electrons between the atoms, as in an electride, count as an atom's unless the density has a maximum there.", "The values leave out spin–orbit coupling."], "structure": {"cell": {"a": 6.921, "b": 11.769, "c": 6.808, "beta": 109.24}, "sites": [["Pd", "2a", 0, 0, 0], ["Pd", "4g", 0, 0.338, 0], ["Pd", "4h", 0, 0.1716, 0.5], ["Te", "4i", 0.2378, 0, 0.7619], ["Te", "8j", 0.2319, 0.1764, 0.2401]], "relaxed_in": "r²SCAN", "starting_structure": "a calculated one from the Alexandria database"}, "values": {"mean_charges_e": {"Pd": -0.11, "Te": 0.09}, "charges_of_unlike_sites_e": {"Te1": 0.03, "Te2": 0.12}, "mean_basin_volumes_Å3": {"Pd": 18.6, "Te": 28.1}}, "ground_state": {"method": "r²SCAN", "program": "our DFT code", "energy_above_hull_meV_per_atom": 76, "magnetic_order": "none"}, "run_times": {"this_property": ["Our DFT code, r²SCAN single point with Bader charges (11 atoms, 360 k-points): 19 s on 16 vCPUs (AMD EPYC)."]}}